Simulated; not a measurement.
{"formula": "Fe2Ni5Ga", "space_group": "Fmmm", "property": "electric field gradients and quadrupole couplings", "method": {"name": "r²SCAN", "program": "our DFT code", "known_error": "In our tests on 74 crystals, none a known magnet or with a U, 83 quadrupole couplings lay typically 10% from the measured ones, but small ones can be far off, and in four salts with nearly degenerate d orbitals Fe's Mössbauer splittings were mostly 1.6 to 3 times too large."}, "notes": ["The gradients are for atoms at rest. Vzz is the tensor's principal value of largest size. A coupling is the size of eQVzz/h, for the isotope's tabulated quadrupole moment Q (Stone, IAEA, INDC(NDS)-0833, 2021). A site's number counts its element's sites in the structure's order.", "The gradients are those of the magnetic state, whose order, uneven filling of the orbitals or slight distortion can give a site a gradient or an asymmetry that the structure's symmetry forbids. Where it makes a site's atoms differ, the largest is given. An NQR line leaves out the hyperfine field of that order, which would split it.", "The remaining notes are on the crystal's structure and ground state.", "r²SCAN puts the magnetic metals Cr, Fe and Co too low in energy beside many of their compounds, so one that has been made can seem unstable, most of all where that element is among its competing phases.", "r²SCAN can give a metal moments that are too large, or that the real one lacks, and can choose the wrong order."], "caution": "Some of these results are doubtful; see the notes after them.", "structure": {"cell": {"a": 5.04, "b": 6.927, "c": 10.237}, "sites": [["Fe", "8i", 0, 0, 0.2454], ["Ni", "4a", 0, 0, 0], ["Ni", "16j", 0.25, 0.25, 0.1254], ["Ga", "4b", 0, 0, 0.5]], "relaxed_in": "r²SCAN", "starting_structure": "a calculated one from the Alexandria database"}, "values": {"sites": {"Fe": {"Vzz_1e21_V_per_m2": -2.69, "asymmetry": 0.79}, "Ni1": {"Vzz_1e21_V_per_m2": -2.14, "asymmetry": 0.41, "isotope": "61Ni", "quadrupole_coupling_size_MHz": 8.38, "highest_NQR_line_MHz": 4.31}, "Ni2": {"Vzz_1e21_V_per_m2": -1.63, "asymmetry": 0.68, "isotope": "61Ni", "quadrupole_coupling_size_MHz": 6.37, "highest_NQR_line_MHz": 3.42}, "Ga": {"Vzz_1e21_V_per_m2": 0.54, "asymmetry": 0.22, "Vzz_axis": "along c (towards a neighbouring Fe)", "isotope": "69Ga", "quadrupole_coupling_size_MHz": 2.22, "highest_NQR_line_MHz": 1.12}}}, "ground_state": {"method": "r²SCAN", "program": "our DFT code", "energy_above_hull_meV_per_atom": 30, "magnetic_order": "ferromagnetic"}, "notes_on_the_results": {"notes": ["By Löwdin's projections, Ga's p orbital along the axis of Vzz holds 0.98 electrons, and the two across it 0.97 each on average. These counts move charge from anions to cations, so they compare only between sites with like neighbours, and to about 0.03 electron. In our tests an imbalance of under 0.2 electron followed the gradient poorly.", "The gradient at Ni1 and Ni2 is less sure than the known error says. In our repeats of gradients over 0.3 × 10²¹ V/m² that passed our other checks, our DFT code's and VASP's sizes differed by over a quarter at 17 of 48 sites of Ni and 12 of 44 of Ir, against 4% of all others.", "At Fe, Ni1 and Ni2, a coarser mesh of k-points may change the gradient by up to a quarter, or by 0.04 × 10²¹ V/m² where it is small."]}, "run_times": {"this_property": ["Our DFT code, r²SCAN single point with electric field gradients, 2 runs (8 atoms, spin-polarised): 1.7 min (2,560 k-points) and 3.1 min (4,608 k-points) on 16 vCPUs (AMD EPYC).", "Our DFT code, r²SCAN single point (8 atoms, 1,024 k-points, spin-polarised): 46 s on 16 vCPUs (AMD EPYC).", "Together these used 88 vCPU-minutes."]}}